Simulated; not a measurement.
{"formula": "FeCoAs", "space_group": "P-62m", "property": "phonon-limited electrical resistivity", "method": {"name": "An attempt at harmonic phonons and their coupling to each spin's electrons by linear response in PBEsol, without spin–orbit coupling, and then at the Boltzmann equation with the spins held as they came out, whose result our own script scales to the converged plasma energies", "program": "dft"}, "notes": ["Magnons and disorder of the spins are left out. They add to the resistivity and mix the two spins' currents, the more so the nearer the ordering temperature is, which isn't calculated here.", "These numbers are for spins that are held in order, which can itself make directions differ. If the real crystal orders only below 300 K, or not at all, then at 300 K its current isn't polarised, and any disordered moments may scatter more than the phonons do.", "It's in PBEsol since we don't run r²SCAN's linear response on magnets.", "The remaining notes are on the crystal's structure and ground state.", "r²SCAN puts the magnetic metals Cr, Fe and Co too low in energy beside many of their compounds, so one that has been made can seem unstable, most of all where that element is among its competing phases.", "r²SCAN can give a metal moments that are too large, or that the real one lacks, and can choose the wrong order."], "caution": "Some of these results are doubtful; see the notes after them.", "structure": {"cell": {"a": 6.006, "c": 3.59}, "sites": [["Fe", "3f", 0.4054, 0, 0], ["Co", "3g", 0.7468, 0, 0.5], ["As", "1a", 0, 0, 0], ["As", "2d", "1/3", "2/3", 0.5]], "relaxed_in": "r²SCAN", "starting_structure": "a calculated one from the Open Quantum Materials Database"}, "values": {"resistivity_300K_microohm_cm": null}, "ground_state": {"method": "r²SCAN", "program": "dft", "energy_above_hull_meV_per_atom": 201, "magnetic_order": "antiferromagnetic"}, "notes_on_the_results": {"notes": ["No value is given. It is a semimetal or a poor metal, with a plasma energy of 1.04 eV and 0.65 states per eV per atom in PBEsol for both spins together, whose few or slow carriers depend too much on the functional and the mesh.", "The run's numbers follow all the same. They may be far off.", "The DFT code relaxed the crystal again in PBEsol, starting from the ground state's magnetic order, where its volume is 4.6% smaller. The moments within its atoms' spheres are 25% below the ground state's. Linear response gave its harmonic phonons and their coupling to each spin's electrons, on a mesh that stands for a supercell 12 Å wide.", "With the spins held as they came out, the Boltzmann equation gives a perfect crystal 192 μΩ cm from phonons at 300 K, as the inverse of its mean conductivity. It is 165 in the plane of a and b, and 284 along c. The mean free path, weighted by the current, comes out at 5.44 nm, far over the 1.16 that λ_tr and the carriers' speeds give, so it isn't among the values. A few carriers with next to nowhere to scatter to probably swamp its mean, and may make the resistivity too low. The main carriers' path is so short that a real crystal's resistivity would begin to saturate.", "Carriers, in PBEsol: those of each spin have a plasma energy of 0.74 eV and 0.33 states per eV per atom, with λ = 0.41 and λ_tr = 0.32. λ_tr counts each collision by how much it turns the current.", "The two spins conduct alike along every direction, so the current isn't polarised.", "By Drude's formula, the resistivity is scaled from the plasma energies on the Fermi surface's mesh to the converged ones. On half as many points along each axis of that mesh, it differs by up to 14%. For a spin that carries much of the current, the density of states on the mesh for the Fermi surface is 10% above the converged one, so λ is probably about as much too high. The phonons' own mesh wasn't refined."], "on_the_method": {"known_error": "It leaves out magnons and disorder of the spins, and in our tests it gave 0.24 to 0.79 times the measured resistivities of seven magnets that are ordered at 300 K, and Fe's current a polarisation of 21%, against 77% measured in a film (arXiv:2412.20531). Those runs had passed the checks that this one failed."}}, "run_times": {"this_property": ["PBEsol single point (18 atoms, 4×4×4 k-mesh, spin-polarised): 41 s on 4 vCPUs (Intel Xeon).", "PBEsol single point (18 atoms, 567 k-points, spin-polarised): 13 s on 16 vCPUs (AMD EPYC).", "PBEsol relaxation (18 atoms, 6×6×6 k-mesh, spin-polarised, 6 steps): 39 s on 16 vCPUs (Intel Xeon).", "PBEsol DFPT electron–phonon coupling with its ground state and Boltzmann resistivity (18 atoms, 6×6×6 k-mesh, 2×2×2 q-mesh, 14×14×14 fine k- and q-mesh, spin-polarised): 4.1 h on 60 vCPUs (Intel Xeon).", "Together these used 243 vCPU-hours."]}}